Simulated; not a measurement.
{"formula": "Sn3O2F2", "space_group": "Pnma", "property": "band gap", "method": {"name": "HSE06, without phonons or spin–orbit coupling, but for the values that name the coupling", "program": "dft", "known_error": "In our tests on 31 oxides and halides of Zn, Cd, Ga, In, Ge, Sn or Sb, HSE06's gap was nearly always narrower than the measured one, by 0.55 eV on average."}, "notes": ["HSE06's band edges were sought on its k-mesh, at points where the ground state's bands lie at or near their edges, and where its own levels pointed to a narrower gap. So a place that symmetry doesn't fix is usually taken from those bands, and is only rough.", "The change that spin–orbit coupling makes to the gap is from HSE06 made self-consistent with it.", "Coordinates of k are in the reciprocal axes of the conventional cell."], "values": {"band_gap_eV": 2.94, "gap_type": "indirect", "valence_top_at": "near k = (0, 0.33, 0)", "conduction_bottom_at": "zone-boundary point k = (0, 0.5, 0.5)", "least_direct_gap_eV": 3.01, "least_direct_gap_at": "Γ", "band_gap_with_spin_orbit_eV": 2.93, "least_direct_gap_with_spin_orbit_eV": 2.99}, "structure": {"cell": {"a": 15.859, "b": 5.469, "c": 6.443}, "sites": [["Sn", "4c", 0.0272, 0.25, 0.1712], ["Sn", "4c", 0.1063, 0.25, 0.6788], ["Sn", "4c", 0.3262, 0.25, 0.5497], ["O", "8d", 0.0812, 0.5, 0.9292], ["F", "4c", 0.276, 0.25, 0.2597], ["F", "4c", 0.4749, 0.25, 0.831]], "relaxed_in": "r²SCAN+rVV10", "starting_structure": "a calculated one from the Alexandria database"}, "ground_state": {"method": "r²SCAN+rVV10", "program": "dft", "energy_above_hull_meV_per_atom": 110, "band_gap_eV": 2.35, "band_gap_with_spin_orbit_eV": 2.34, "magnetic_order": "none"}, "notes_on_the_results": {"notes": ["The remaining notes are on the crystal's structure and ground state.", "Another structure of this formula, one from the Materials Project in space group Pnma too but with its atoms arranged differently, lies 25 meV per atom below the crystal."]}, "run_times": {"this_property": ["HSE06 single point with band energies, 2 runs (28 atoms): 14 s (8 k-points, bands at 1 k-point) and 30 s (18 k-points, bands at 6 k-points) on 16 vCPUs (AMD EPYC).", "HSE06+SOC single point with band energies (28 atoms, 8 k-points, bands at 1 k-point): 1.8 min on 32 vCPUs (Intel Xeon).", "Together these used 69 vCPU-minutes."]}}